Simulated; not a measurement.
{"formula": "V4Ga3Al", "space_group": "Pm", "property": "magnetic ground state among collinear orders", "method": {"name": "r²SCAN", "program": "dft", "known_error": "On metals of V to Ni other than oxides and halides in our tests, it told rightly whether a magnet has a net moment or is an antiferromagnet in 82 of 96, made strong magnets' net moments 14% too large on average, and gave moments to 13 of 22 that have no magnetic order. Its competing phases and elements may have used any of our builds. Put on one zero, their energies agreed within 0.13 meV per atom in nine of ten, but about one magnetic run in fifty ended in another state."}, "notes": ["The moments are spins alone, and a site's is that within a sphere whose radius is about 0.4 of its atom's shortest bond.", "A label such as V3 counts that element's sites, in the structure's order.", "Plain r²SCAN's moments in the antiferromagnetic metals that we tested were about right where the measured ones are large, but 1 to 2 μB too high where those are about 2 μB or less. Plain r²SCAN also gives moments, small or large, to many metals that have no magnetic order.", "r²SCAN's large moments on V made several metals' volumes over 5% too large in our tests."], "caution": "Some of these results are doubtful; see the notes after them.", "structure": {"cell": {"a": 5.133, "b": 8.616, "c": 5.284, "beta": 97.27}, "sites": [["V", "1a", 0, 0, 0], ["V", "1a", 0.4782, 0, 0.2613], ["V", "1b", 0.0027, 0.5, 0.9923], ["V", "1b", 0.482, 0.5, 0.2633], ["V", "2c", 0.2992, 0.2507, 0.4404], ["V", "2c", 0.7795, 0.2526, 0.7149], ["Ga", "1a", 0.4993, 0, 0.749], ["Ga", "1b", 0.9929, 0.5, 0.4868], ["Ga", "2c", 0.2885, 0.248, 0.9487], ["Ga", "2c", 0.7855, 0.2489, 0.2209], ["Al", "1a", 0.9946, 0, 0.4949], ["Al", "1b", 0.4853, 0.5, 0.7547]], "relaxed_in": "r²SCAN", "starting_structure": "a calculated one from the Alexandria database"}, "values": {"magnetic_order": "antiferromagnetic", "kind_of_order_is_decided_in_this_method": true, "net_moment_μB_per_formula_unit": 0.0, "site_moments_μB": {"V3": [1.68, -1.68], "V2": [1.54, -1.54], "V4": [1.59, -1.59], "V1": [1.67, -1.67], "V6": [1.68, -1.68], "V5": [1.57, -1.57]}, "list_of_orders": [{"order": "the ground state's order (spins opposed in all of the V–V pairs at 2.67 Å and half at 2.93 Å)", "energy_meV_per_magnetic_atom": -99}, {"order": "spins opposed in all of the V–V pairs at 2.67 Å and all at 2.93 Å (1.3 μB on V)", "energy_meV_per_magnetic_atom": -39}, {"order": "spins opposed in all of the V–V pairs at 2.67 Å and none at 2.93 Å (1.1 μB on V)", "energy_meV_per_magnetic_atom": -31}, {"order": "no moments", "energy_meV_per_magnetic_atom": 0}]}, "ground_state": {"method": "r²SCAN", "program": "dft", "energy_above_hull_meV_per_atom": 38}, "notes_on_the_results": {"notes": ["By their coarse meshes of k-points, the list's energies can be several meV off.", "The crystal's relaxation began in space group Pmn2_1 with 16 atoms in the primitive cell, and didn't keep that symmetry.", "Spins are opposed in all of the V4–V5 pairs at 2.57 Å and in all of the V2–V5 pairs at 2.57 Å.", "This is the lowest state found from 67 collinear starts. The list's distances and energies, per V, are from rougher runs with fewer k-points, on one structure from earlier in the search, far from the final one. With the two compared states relaxed and with the full k-points, this state lies 102 meV per V below the state without moments.", "By our own fit to the orders' energies, the couplings compete. So a non-collinear order, which this search leaves out, may be lower."]}}